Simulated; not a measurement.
{"formula": "LiMgSbO4", "space_group": "Imma", "property": "effective masses", "method": {"name": "r²SCAN without spin–orbit coupling or phonons, as the bare bands' conductivity masses, averaged over each edge's carriers at 300 K", "program": "The DFT code and BoltzTraP2 26.3.1", "known_error": "We have no test on bands as narrow as its holes', whose masses depend strongly on the functional, and whose real carriers often hop as small polarons, while in our tests the electrons' masses of 12 semiconductors were 8% off HSE06's."}, "notes": ["A carrier's mass is the harmonic mean over directions.", "The distance to the next band is the least at one k-point, among the states within 0.1 eV of the edge.", "Coordinates of k are in the reciprocal axes of the conventional cell.", "The remaining notes are on the crystal's structure and ground state.", "The gap in r²SCAN is typically 20 to 30% too narrow, by our tests."], "caution": "Some of these results are doubtful; see the notes after them.", "structure": {"cell": {"a": 6.015, "b": 6.136, "c": 8.593}, "sites": [["Li", "4e", 0, 0.25, 0.6473], ["Mg", "4c", 0.25, 0.25, 0.25], ["Sb", "4a", 0, 0, 0], ["O", "8h", 0, 0.0199, 0.2249], ["O", "8i", 0.2249, 0.25, 0.0022]], "relaxed_in": "r²SCAN", "starting_structure": "a calculated one from the Alexandria database"}, "values": {"electron_mass_mₑ": 0.42, "electron_masses_by_direction_mₑ": {"along b": 0.36, "along c": 0.43, "along a": 0.49}, "electron_density_of_states_mass_mₑ": 0.41, "effective_density_of_conduction_states_at_300_K_per_cm3": 6.7e+18, "conduction_bottom_at": "Γ", "distance_to_the_next_conduction_band_eV": 1.92, "hole_mass_mₑ": 4.7, "hole_masses_by_direction_mₑ": {"along a": 2.0, "along c": 12, "along b": 18}, "hole_density_of_states_mass_mₑ": 9.4, "effective_density_of_valence_states_at_300_K_per_cm3": 7.2e+20, "valence_top_at": "zone-boundary point k = (0, 0, 1)", "distance_to_the_next_valence_band_eV": 0.07}, "ground_state": {"method": "r²SCAN", "program": "dft", "energy_above_hull_meV_per_atom": 22, "magnetic_order": "none"}, "notes_on_the_results": {"notes": ["HSE06 puts the valence top near k = (0, 0, 0.67), so the holes' masses may differ from these."]}, "run_times": {"this_property": ["r²SCAN single point with band energies, 3 runs (14 atoms, 4×4×4 k-mesh): from 6 s (bands at 1 k-point) to 9 s (bands at 64 k-points) on 4 vCPUs (Intel Xeon), summing to 23 s.", "r²SCAN single point with band energies, 4 runs (14 atoms, 4×4×4 k-mesh): from 5 s (bands at 291 k-points) to 7 s (bands at 320 k-points) on 16 vCPUs (Intel Xeon), summing to 24 s.", "BoltzTraP2, band interpolation and Boltzmann transport (14 atoms, 7 bands, 455 irreducible k-points): 23 s on 4 vCPUs (Intel Xeon).", "Together these used 9.5 vCPU-minutes."]}}